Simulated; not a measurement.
{"formula": "Sr2OsH6", "space_group": "Fm-3m", "property": "large polarons", "method": {"name": "r²SCAN, by Fröhlich's model and Feynman's solution of it, from the band masses, the Born charges and the vibrations at Γ", "program": "dft", "known_error": "In our tests on six simple semiconductors and halides, the electrons' coupling lay within 20% of the value that follows from measurements in five (listed by Devreese, arXiv:cond-mat/0004497) and was half of it in CuCl (whose measured phonon we took from memory), and holes, edges of d or f bands and compounds of Pb, Bi or Po weren't tested."}, "notes": ["Spin–orbit coupling is left out. Where an edge is made of the levels of Os, other than s levels, it can change that carrier's mass severalfold, and the other values change with the mass.", "Masses are in electron masses, at the polar phonons' energy from each band edge, and α is the Fröhlich coupling. The model leaves out short-range forces, which can trap a carrier whatever its α.", "The remaining notes are on the crystal's structure and ground state.", "The gap in r²SCAN is typically 20 to 30% too narrow, by our tests.", "With spin–orbit coupling a gap in r²SCAN is usually too narrow, so it needn't be nearer the real one than the gap without."], "structure": {"cell": {"a": 7.617}, "sites": [["Sr", "8c", 0.25, 0.25, 0.25], ["Os", "4a", 0, 0, 0], ["H", "24e", 0.2263, 0, 0]], "relaxed_in": "r²SCAN", "starting_structure": "a calculated one from the Materials Project"}, "values": {"electron_frohlich_coupling": 2.82, "electron_polaron_binding_meV": 94, "electron_polaron_mass_m_e": 1.4, "hole_frohlich_coupling": 10.0, "hole_polaron_binding_meV": null, "hole_polaron_mass_m_e": null, "mean_longitudinal_polar_phonon_meV": 32}, "ground_state": {"method": "r²SCAN", "program": "dft", "energy_above_hull_meV_per_atom": 0, "magnetic_order": "none"}, "notes_on_the_results": {"notes": ["ε∞ is 3.98 and ε₀ is 9.58, and 1/ε∞ − 1/ε₀, as a mean over directions, is 0.147. The longitudinal polar modes that screen most lie between 25 and 207 meV. One mean stands for them only roughly.", "Electrons, at X: the conductivity mass is 0.75, and α uses ⟨√m⟩² = 0.77. Summed over the polar modes, α is 2.82, and with a mean phonon of 32 meV the length √(ħ/2mω) is 12.4 Å. The polaron is bound by 93.9 meV, and its mass is 1.4.", "Holes, at Γ: the conductivity mass is 12, and α uses ⟨√m⟩² = 9.8, over 3 bands. Summed over the polar modes, α is 10.04, and with a mean phonon of 32 meV the length √(ħ/2mω) is 3.5 Å. The polaron is bound by 435 meV, and its mass is 1500. The bands' mixing, which is left out, would make the polaron heavier. By direction and band, the masses run from about 2.1 to 24 or more, so one mass stands for them only roughly. The polaron's binding and mass count as no value, since so strongly coupled a carrier may well trap itself and hop, which a large polaron's model doesn't describe. Another valley at W, 0.05 eV further from the gap, is left out."]}, "run_times": {"this_property": ["r²SCAN DFPT Γ-point phonons, permittivity and Born charges with their ground state (9 atoms, 5×5×5 k-mesh, further k-points of its own for the field's response): 16 s on 4 vCPUs (AMD EPYC).", "r²SCAN single point with band energies, 5 runs (9 atoms, 5×5×5 k-mesh): from 3 s (bands at 3 k-points) to 12 s (bands at 49 k-points) on 4 vCPUs, summing to 30 s.", "Together these used 3.1 vCPU-minutes."]}}